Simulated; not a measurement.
{"formula": "TiGeSi", "space_group": "C2/c", "property": "electron–phonon coupling and superconductivity", "method": {"name": "Harmonic phonons and their coupling to the electrons by linear response in r²SCAN, without spin–orbit coupling, and then the isotropic Eliashberg equations, with an assumed μ* of 0.13, the conventional value (arXiv:cond-mat/9604124), which we take at the phonons' root mean square energy", "program": "dft", "known_error": "In our tests on 39 superconductors it gave 0.3 to 5.5 times the measured transition temperature, and typically 1.3 times, on 20 its λ was typically 1.5 times the value inferred from experiment, and a few metals that hardly superconduct, or don't, got transitions of up to 12 K."}, "notes": ["The mesh of phonons stands for a supercell 12 Å wide. The electrons' smearing of 0.4 eV, with which the phonons were calculated, can hide a weak charge-density wave.", "A transition temperature of zero means that none was found down to 0.1 K."], "structure": {"cell": {"a": 4.901, "b": 8.438, "c": 4.963, "beta": 119.43}, "sites": [["Ti", "4e", 0, 0.1237, 0.25], ["Ge", "4e", 0, 0.7927, 0.25], ["Si", "4e", 0, 0.4634, 0.25]], "relaxed_in": "r²SCAN", "starting_structure": "an ordered model of a disordered alloy, made by putting other elements into a structure from the Materials Project or the Crystallography Open Database and relaxing it with the learned potential PET-OMat"}, "values": {"electron_phonon_coupling_lambda": 0.32, "lambda_by_the_element_that_moves": {"Ti": 0.1, "Ge": 0.12, "Si": 0.1}, "three_lowest_branches_share_of_lambda_percent": 22, "most_strongly_coupled_share_of_the_zone_that_gives_half_of_lambda_percent": 37, "superconducting_temperature_K": 0.0, "superconducting_temperature_at_other_mu_star_K": {"0.10": 0.22, "0.16": 0}, "superconducting_temperature_anisotropic_K": 0.0, "sommerfeld_coefficient_with_phonon_enhancement_mJ_per_K2_per_mol_of_formula_units": 3.4, "states_of_both_spins_at_fermi_level_per_eV_per_atom": 0.36, "plasma_energy_eV": 5.2, "root_mean_square_fermi_speed_1e6_m_per_s": 0.65, "coupling_weighted_logarithmic_mean_phonon_energy_meV": 25, "coupling_weighted_root_mean_square_phonon_energy_meV": 29, "lambda_times_mean_square_phonon_energy_meV2": 260, "phonon_energy_below_which_half_of_lambda_lies_meV": 27, "highest_phonon_energy_meV": 47}, "ground_state": {"method": "r²SCAN", "program": "dft", "energy_above_hull_meV_per_atom": 96, "magnetic_order": "none"}, "notes_on_the_results": {"notes": ["With an eighth of the points on the mesh for the Fermi surface, λ comes out 3% lower. The full mesh's density of states is within 3% of the converged one. The phonons' own mesh wasn't refined. The phonons were calculated directly at only some of the wavevectors that would double the primitive cell, so an instability there could be missed. They are only interpolated at q = (0, 0, 0.5), q = (0, 1, 0.5) and q = (0.5, 0.5, −0.5) in the reciprocal axes of the cell that is given.", "The remaining notes are on the crystal's structure and ground state.", "Another structure of this formula, one from Alexandria in space group Cmcm, lies 40 meV per atom below the crystal."]}, "run_times": {"this_property": ["r²SCAN single point, 2 runs (6 atoms): 5 s (96 k-points) and 16 s (10×10×10 k-mesh) on 4 vCPUs (AMD EPYC).", "r²SCAN relaxation (6 atoms, 8×8×8 k-mesh, 4 steps): 11 s on 16 vCPUs (Intel Xeon).", "r²SCAN DFPT electron–phonon coupling with its ground state, Boltzmann resistivity and Eliashberg equations (6 atoms, 540 k-points, 20-point q-mesh, 10,240-point fine k- and q-mesh): 2.5 h on 60 vCPUs (Intel Xeon).", "Together these used 151 vCPU-hours."]}}